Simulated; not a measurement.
{"formula": "V4GaGe", "space_group": "P4/mmm", "property": "relaxed structure and formation energy", "method": {"name": "r²SCAN", "program": "dft", "known_error": "On magnetic metals in our tests, it missed measured formation enthalpies by 0.08 eV per atom and volumes by 2% on average. Its competing phases and elements may have used any of our builds. Put on one zero, their energies agreed within 0.13 meV per atom in nine of ten, but about one magnetic run in fifty ended in another state."}, "notes": ["A learned potential took the relaxation's first steps, and DFT finished it. No distortion of lower symmetry was looked for, except any that an order of spins or orbitals brings, so the crystal may be unstable against one.", "The hull is built from a list of measured and predicted phases of these elements, in the same method. Most of those were relaxed by a learned potential and then loosely by DFT, which in a few left the potential's cell as it was.", "In our tests the cohesive energies of 22 transition metals missed by 0.4 eV per atom on average, and a compound carries its elements' errors in proportion.", "The states at the Fermi level are averaged over about 0.1 eV.", "A label such as V1 counts that element's sites, in the structure's order.", "The formation energy is relative to bcc V, α-Ga and diamond Ge.", "Our list of phases has no other structure of this formula, so none was compared.", "r²SCAN can give a metal moments that are too large, or that the real one lacks, and can choose the wrong order."], "values": {"formation_energy_eV_per_atom": -0.306, "energy_above_hull_meV_per_atom": 54, "cohesive_energy_eV_per_atom": 4.54, "band_gap_eV": 0.0, "states_at_fermi_level_per_eV_per_atom": 0.79, "unenhanced_sommerfeld_coefficient_mJ_per_K2_per_mol_of_atoms": 1.86, "density_g_per_cm3": 6.91, "volume_Å3_per_atom": 13.86, "magnetic_order": "antiferromagnetic", "kind_of_order_is_decided_in_this_method": true, "net_moment_μB_per_formula_unit": 0.0, "dimensions_of_bonding": 3, "is_polar": false, "nearest_neighbours_Å": {"V–V": 2.58, "V–Ge": 2.64, "V–Ga": 2.68}, "neighbours": {"V1": "9 V (4 at 2.58, 1 at 2.76 and 4 at 3.18 Å), 4 Ge at 2.64 Å and 1 Ga at 2.74 Å", "V2": "9 V (4 at 2.58, 1 at 2.92 and 4 at 3.18 Å), 1 Ge at 2.66 Å and 4 Ga at 2.68 Å", "Ga": "10 V (8 at 2.68 and 2 at 2.74 Å) and 4 Ga at 3.18 Å", "Ge": "10 V (8 at 2.64 and 2 at 2.66 Å)"}, "shortest_distances_of_other_pairs_Å": {"Ge–Ge": 3.18}, "lowest_mixture_of_other_formulas": [{"formula": "V5GaGe2", "space_group": "I4/mcm", "share_of_atoms": 0.667, "formation_energy_eV_per_atom": -0.401, "structure_is_by_analogy": true}, {"formula": "V3Ga", "space_group": "Fm-3m", "share_of_atoms": 0.333, "formation_energy_eV_per_atom": -0.278, "structure_is_from": "our own calculations"}], "energy_above_that_mixture_meV_per_atom": 54}, "structure": {"cell": {"a": 3.176, "c": 8.242}, "sites": [["V", "2g", 0, 0, 0.3324], ["V", "2h", 0.5, 0.5, 0.1771], ["Ga", "1a", 0, 0, 0], ["Ge", "1d", 0.5, 0.5, 0.5]], "relaxed_in": "r²SCAN", "before_relaxation": {"source": "a calculated one from the Alexandria database", "space_group": "P4/mmm", "cell": {"a": 3.17, "c": 8.255}, "sites": [["V", "2g", 0, 0, 0.3289], ["V", "2h", 0.5, 0.5, 0.179], ["Ga", "1a", 0, 0, 0], ["Ge", "1d", 0.5, 0.5, 0.5]]}}, "run_times": {"relaxation_and_ground_state": ["The learned potential PET-OMat, first guess at the structure, which DFT may not use (6 atoms): 14 s on 4 vCPUs (AMD EPYC).", "r²SCAN single point, 28 runs: from 8 s (6 atoms, 384 k-points, light settings) to 73 s (6 atoms, 968 k-points, spin-polarised) on 4 vCPUs (Intel Xeon), summing to 15 min.", "r²SCAN single point, 4 runs (12 atoms, spin-polarised, light settings): from 5 s to 10 s (both of those: 192 k-points) on 16 vCPUs, summing to 28 s.", "r²SCAN relaxation, 3 runs (6 atoms, 432 k-points, spin-polarised): from 37 s (5 steps) to 1.9 min (8 steps) on 4 vCPUs (Intel Xeon), summing to 4.0 min.", "r²SCAN single point with band energies (6 atoms, 968 k-points, bands at 247 k-points, spin-polarised): 9 s on 16 vCPUs (AMD EPYC).", "Together these used 89 vCPU-minutes."]}}